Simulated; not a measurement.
{"formula": "Y3Rh2", "space_group": "P4/mbm", "property": "Bader charges", "method": {"name": "r²SCAN, with Bader's analysis of the density", "program": "our DFT code", "known_error": "In our tests on over 100 crystals, our DFT code's and VASP's mean charges of an element differed by 0.01 e in the median, and by about 0.3 e at most, in perchlorates, where our DFT code's match a calculation with all the electrons."}, "notes": ["Sites are numbered by element in the order of the structure's list, and are given only where an element's atoms differ by 0.05 e or more.", "A Bader charge is not an oxidation state: in a salt it's usually smaller, and in an alloy it also counts how the atoms share the space.", "Our own script averages the atoms' charges, and gives any maximum of the density on a bond between two like atoms of a non-metal or metalloid to those atoms.", "Electrons between the atoms, as in an electride, count as an atom's unless the density has a maximum there."], "caution": "The crystal's structure or ground state is in some doubt; see the notes after the results.", "values": {"mean_charges_e": {"Y": 1.37, "Rh": -2.05}, "charges_of_unlike_sites_e": {"Y1": 1.02, "Y2": 1.54}, "mean_basin_volumes_Å3": {"Y": 18.1, "Rh": 29.9}}, "structure": {"cell": {"a": 7.541, "c": 4.011}, "sites": [["Y", "2a", 0, 0, 0], ["Y", "4h", 0.1617, 0.6617, 0.5], ["Rh", "4g", 0.3617, 0.8617, 0]], "relaxed_in": "r²SCAN", "starting_structure": "a calculated one from the Open Quantum Materials Database"}, "ground_state": {"method": "r²SCAN", "program": "our DFT code", "energy_above_hull_meV_per_atom": 50, "magnetic_order": "none"}, "notes_on_the_results": {"notes": ["The remaining notes are on the crystal's structure and ground state.", "Another structure of this formula, one built by analogy with a form of Sm₃Rh₂, in space group R-3, lies 43 meV per atom below the crystal.", "Another structure of this formula, one from the Materials Project in space group I4/mcm, lies 40 meV per atom below the crystal."]}, "run_times": {"this_property": ["Our DFT code, r²SCAN single point with Bader charges (10 atoms, 384 k-points): 44 s on 4 vCPUs (Intel Xeon)."]}}